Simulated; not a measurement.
{"formula": "Cs2Rb2TeSe", "space_group": "P4mm", "property": "band gap", "method": {"name": "HSE06, without phonons or spin–orbit coupling, but for the values that name the coupling", "program": "dft", "known_error": "In our tests on 150 semiconductors to which it gave 1 to 4 eV, HSE06 missed the measured gap by 0.3 eV on average, and was up to about 1 eV too narrow in ionic ones."}, "notes": ["The change that spin–orbit coupling makes to the gap is from HSE06 made self-consistent with it.", "In our tests on 16 gaps under 4 eV, HSE06 with the coupling was 0.2 eV narrower than measured on average, and it can be 1 eV narrower in an ionic crystal.", "Coordinates of k are in the reciprocal axes of the conventional cell."], "values": {"band_gap_eV": 2.66, "gap_type": "direct", "valence_top_at": "Γ", "conduction_bottom_at": "Γ", "least_direct_gap_eV": 2.66, "band_gap_with_spin_orbit_eV": 2.51, "least_direct_gap_with_spin_orbit_eV": 2.51}, "structure": {"cell": {"a": 5.93, "c": 8.464}, "sites": [["Cs", "2c", 0.5, 0, 0], ["Rb", "2c", 0.5, 0, 0.4738], ["Te", "1a", 0, 0, 0.7222], ["Se", "1b", 0.5, 0.5, 0.2498]], "relaxed_in": "r²SCAN+rVV10", "starting_structure": "a calculated one from the Open Quantum Materials Database"}, "ground_state": {"method": "r²SCAN+rVV10", "program": "dft", "energy_above_hull_meV_per_atom": 42, "band_gap_eV": 2.08, "band_gap_with_spin_orbit_eV": 1.98, "magnetic_order": "none"}, "notes_on_the_results": {"notes": ["The valence bands are as high at a point near k = (0.4, 0.4, 0), to within 0.01 eV."]}, "run_times": {"this_property": ["HSE06 single point with band energies, 2 runs (6 atoms, bands at 1 k-point): 11 s (18 k-points) and 28 s (32 k-points) on 16 vCPUs (Intel Xeon).", "HSE06+SOC single point with band energies (6 atoms, 18 k-points, bands at 1 k-point): 59 s on 16 vCPUs (Intel Xeon).", "Together these used 26 vCPU-minutes."]}}